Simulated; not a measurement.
{"formula": "Nb2Pt2InAl", "space_group": "Pm", "property": "Bader charges", "method": {"name": "r²SCAN, with Bader's analysis of the density", "program": "our DFT code", "known_error": "In our tests on over 100 crystals, our DFT code's and VASP's mean charges of an element differed by 0.01 e in the median, and by about 0.3 e at most, in perchlorates, where our DFT code's match a calculation with all the electrons."}, "notes": ["Sites are numbered by element in the order of the structure's list, and are given only where an element's atoms differ by 0.05 e or more.", "A Bader charge is not an oxidation state: in a salt it's usually smaller, and in an alloy it also counts how the atoms share the space.", "Our own script averages the atoms' charges, and gives any maximum of the density on a bond between two like atoms of a non-metal or metalloid to those atoms.", "The values leave out spin–orbit coupling.", "The remaining notes are on the crystal's structure and ground state.", "In an intermetallic compound, boride, carbide or silicide of a transition metal, the gap in r²SCAN can be too wide as well as too narrow.", "With spin–orbit coupling a gap in r²SCAN is usually too narrow, so it needn't be nearer the real one than the gap without."], "caution": "The crystal's structure or ground state is in some doubt; see the notes after the results.", "structure": {"cell": {"a": 10.635, "b": 4.338, "c": 10.65, "beta": 109.44}, "sites": [["Nb", "1a", 0, 0, 0], ["Nb", "1a", 0.2463, 0, 0.7518], ["Nb", "1a", 0.4949, 0, 0.492], ["Nb", "1a", 0.7509, 0, 0.2483], ["Nb", "1b", 0.1227, 0.5, 0.3693], ["Nb", "1b", 0.372, 0.5, 0.122], ["Nb", "1b", 0.6259, 0.5, 0.8756], ["Nb", "1b", 0.8702, 0.5, 0.6226], ["Pt", "1a", 0.0011, 0, 0.2428], ["Pt", "1a", 0.2422, 0, 0.9989], ["Pt", "1a", 0.4982, 0, 0.7484], ["Pt", "1a", 0.7384, 0, 0.4892], ["Pt", "1b", 0.1209, 0.5, 0.6332], ["Pt", "1b", 0.3707, 0.5, 0.3626], ["Pt", "1b", 0.6332, 0.5, 0.1307], ["Pt", "1b", 0.8802, 0.5, 0.8807], ["In", "1a", 0.4989, 0, 0.0008], ["In", "1a", 0.7492, 0, 0.7472], ["In", "1a", 0.9972, 0, 0.4972], ["In", "1b", 0.3703, 0.5, 0.6194], ["Al", "1a", 0.2478, 0, 0.2458], ["Al", "1b", 0.1222, 0.5, 0.8757], ["Al", "1b", 0.6216, 0.5, 0.3703], ["Al", "1b", 0.876, 0.5, 0.1239]], "relaxed_in": "r²SCAN", "starting_structure": "a calculated one from the Open Quantum Materials Database"}, "values": {"mean_charges_e": {"Nb": 1.43, "Pt": -2.5, "In": 0.33, "Al": 1.8}, "charges_of_unlike_sites_e": {"Nb1": 1.49, "Nb2": 1.44, "Nb3": 1.43, "Nb4": 1.47, "Nb5": 1.39, "Nb6": 1.42, "Nb7": 1.41, "Nb8": 1.4, "Pt1": -2.83, "Pt2": -2.84, "Pt3": -1.8, "Pt4": -2.5, "Pt5": -2.16, "Pt6": -2.83, "Pt7": -2.51, "Pt8": -2.52}, "mean_basin_volumes_Å3": {"Nb": 15.3, "Pt": 29.1, "In": 19.2, "Al": 7.8}}, "ground_state": {"method": "r²SCAN", "program": "our DFT code", "energy_above_hull_meV_per_atom": 21, "magnetic_order": "none"}, "notes_on_the_results": {"notes": ["The remaining notes are on the crystal's structure and ground state.", "The ground state's band edges weren't searched for again with spin–orbit coupling, so its gap with that may be too wide."]}, "run_times": {"this_property": ["Our DFT code, r²SCAN single point with Bader charges (24 atoms, 84 k-points): 18 s on 16 vCPUs (AMD EPYC)."]}}